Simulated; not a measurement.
{"formula": "Li2HfSe2S", "space_group": "Immm", "property": "orbital make-up of the electronic states", "method": {"name": "r²SCAN, with Löwdin's projections of the states", "program": "our DFT code", "known_error": "In our tests on 61 crystals, our DFT code and VASP agreed within 0.05 eV on a centre and 1 point on a share nine times in ten, but another choice of orbitals often changes a share by 10 to 60% of itself, and typically moves a centre by 0.1 eV, or by 0.3 for an early metal's d and 0.7 for a metal's p."}, "notes": ["Our DFT code projects the states on free atoms' orbitals, made orthogonal by Löwdin's method, and our own script averages over energy, so counts and shares are approximate.", "A shell's centre is the mean energy of the middle 80% of its filled states, over all its element's atoms, and its marks are the means around their 10% and 90% points. Its count includes its share of the bonds, so a formally empty shell has one too.", "Energies are from the valence-band top, and states are counted down to −17 eV. A shell may have gaps between its marks, so its centre is a mean and needn't be a level. Weight in a distant band can pull a mark far out, and the centre too.", "The shares of the highest filled and the lowest empty state are means over any states that are degenerate with them. Those within 0.3 eV can differ, since a flatter band nearby can outweigh that state.", "The rest of the states lies in shells that aren't named, such as most elements' outer s, or in no orbital, as between the atoms. Most metals' empty p shells aren't projected on, so their neighbours' counts and shares take in part of that weight.", "These states are calculated without spin–orbit coupling, which would split Hf 5d and Se 4p.", "The remaining notes are on the crystal's structure and ground state.", "The gap in r²SCAN is typically 20 to 30% too narrow, by our tests.", "With spin–orbit coupling a gap in r²SCAN is usually too narrow, so it needn't be nearer the real one than the gap without."], "values": {"filled_shells": {"Hf 5d": {"electrons_per_atom": 2.6, "centre_eV": null, "lower_mark_eV": null, "upper_mark_eV": -1.7}, "Se 4p": {"electrons_per_atom": 4.8, "centre_eV": -2.25, "lower_mark_eV": -4.0, "upper_mark_eV": -0.8}, "S 3p": {"electrons_per_atom": 5.0, "centre_eV": -2.73, "lower_mark_eV": -4.4, "upper_mark_eV": -1.0}}, "shares_within_0.3_eV_of_the_valence_band_top_percent": {"Se 4p": 74, "S 3p": 22, "Hf 5d": 2, "the rest": 2}, "shares_within_0.3_eV_of_the_conduction_band_bottom_percent": {"Hf 5d": 86, "Se 4p": 7, "S 3p": 1, "the rest": 7}, "shares_of_the_highest_filled_state_percent": {"Se 4p": 81, "S 3p": 17, "the rest": 1}, "shares_of_the_lowest_empty_state_percent": {"Hf 5d": 95, "Se 4p": 1, "the rest": 5}}, "structure": {"cell": {"a": 3.795, "b": 5.167, "c": 11.915}, "sites": [["Li", "4i", 0, 0, 0.3557], ["Hf", "2a", 0, 0, 0], ["Se", "4j", 0.5, 0, 0.1573], ["S", "2d", 0.5, 0, 0.5]], "relaxed_in": "r²SCAN", "starting_structure": "a calculated one, made by putting other elements into a structure from the Materials Project or the Crystallography Open Database and relaxing it with the learned potential PET-OMat"}, "ground_state": {"method": "r²SCAN", "program": "our DFT code", "energy_above_hull_meV_per_atom": 32, "magnetic_order": "none"}, "notes_on_the_results": {"notes": ["Part of Hf 5d lies far down, among the s bands, which pull its lower mark down to −10.9 eV, and can pull its centre too, which comes out at −3.68 eV, so neither is given as a value.", "The remaining notes are on the crystal's structure and ground state.", "The crystal's relaxation began in space group C2/m with 6 atoms in the primitive cell, and ended within 0.03 Å of the higher symmetry of space group Immm."]}, "run_times": {"this_property": ["Our DFT code, r²SCAN single point with density of states (6 atoms, 252 k-points, 2,160-point k-mesh for the density of states): 12 s on 16 vCPUs (AMD EPYC)."]}}